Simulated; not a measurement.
{"formula": "YPdGa", "space_group": "P-62m", "property": "optical response and colour of a metal", "method": {"name": "r²SCAN", "program": "dft", "known_error": "In our tests on 21 metals, its reflectance near 633 nm missed the measured one by 4 percentage points in the median, but by 19 to 28 in copper, TiN and AuAl₂, and in an earlier test by 38 in VN."}, "notes": ["The spectrum is that of independent particles, without local fields or spin–orbit coupling. The free electrons' damping isn't calculated, but taken as 0.1 eV. The transitions between bands are smeared by 0.1 eV, and their lifetimes, which would smooth peaks and dips, are left out.", "A reflectance is a flat surface's at normal incidence, and the colour is that of its mirror reflection in daylight. They and ε are means over polarisations. The film is free-standing and has that mean ε, and the sunlight is AM1.5G. The sphere is far smaller than the wavelength, and a value for a range is a mean over photon energy. The dip is the lowest clear local minimum from 390 to 750 nm, and its place is only rough.", "The lowest plasmon is taken as the first energy at which ε₁ rises through zero with an ε₂ under 2, or under 5 if that zero is sharp. The strongest peak of energy loss can lie far higher. Over 8 eV ε₁ often grazes zero, so the plasmon can be many eV wide, and another zero could have counted. Its energy hasn't been tested against measurement."], "caution": "The crystal's structure or ground state is in some doubt; see the notes after the results.", "structure": {"cell": {"a": 7.302, "c": 3.815}, "sites": [["Y", "3f", 0.41, 0, 0], ["Pd", "1a", 0, 0, 0], ["Pd", "2d", "1/3", "2/3", 0.5], ["Ga", "3g", 0.749, 0, 0.5]], "relaxed_in": "r²SCAN", "starting_structure": "a calculated one from the Alexandria database"}, "values": {"unscreened_plasma_energy_of_free_electrons_eV": 4.18, "least_unscreened_plasma_energy_over_polarisations_eV": 3.48, "polarisation_of_plasmon_and_onset": "along c", "lowest_plasmon_eV": 13.57, "interband_onset_eV": null, "reflectance_percent": {"450 nm": 48, "550 nm": 45, "633 nm": 50, "650 nm": 51}, "permittivity_at_633_nm": {"ε1": -1.1, "ε2": 15}, "dip_in_reflectance": {"wavelength_nm": 410, "reflectance_percent": 42}, "interband_ε2": {"0.5 eV": 40, "0.75 eV": 26, "1 eV": 31, "1.25 eV": 31, "1.5 eV": 17, "2 eV": 14, "3 eV": 11, "5 eV": 6.8}, "plasmonic_quality_−ε1/ε2_at_633_nm": 0.07, "colour_CIELAB": {"L*": 74, "a*": 1, "b*": -1, "C*": 1}, "sunlight_absorbed_by_an_opaque_piece_percent": 43, "daylight_through_a_10_nm_film_percent": 30, "width_of_hyperbolic_range_eV": 0.0, "absorption_of_a_small_sphere_in_water_um2_per_um3": {"400 to 700 nm": 17, "700 to 1350 nm": 6.7}, "mean_interband_ε2_from_800_to_2500_nm": 28}, "ground_state": {"method": "r²SCAN", "program": "dft", "energy_above_hull_meV_per_atom": 29, "magnetic_order": "none"}, "notes_on_the_results": {"notes": ["The free electrons' plasma energy is 4.18 eV (3.5 across c and 5.3 along c). The plasmon is given for light polarised along c, where the crystal conducts best. That polarisation's ε₁ first rises through zero at 1.64 eV, but with an ε₂ of 15 that is too damped to count as a plasmon. The lowest zero that is sharp, or has little loss, is the plasmon at 13.57 eV.", "Up to 8 eV, the mean ε₂ of the transitions between bands has local peaks of 19 at 2.4 eV and 14 at 3.3 eV. For light polarised along c, the ε₂ of the transitions between bands is already over 1 at 0.3 eV, the lowest energy that is looked at, so no onset is given. A clear window, in which it stays under 1 just above the plasmon, is looked for only where the plasmon lies under 5 eV.", "At 633 nm, by axis, ε is 0.20 + 14i across c and −3.6 + 18i along c. Depending on the polarisation, it reflects 47% across c and 56% along c, a contrast of 9 points.", "Between 0.5 and 5 eV, a small sphere of it in water absorbs with its most prominent peak at 2.92 eV, where its cross-section for each volume is 25 μm² per μm³ and ε is −0.27 + 11i for the polarisation that absorbs most. By 5 eV that cross-section has risen further, to 76. The sphere's plasmon needs ε₁ near −3.5 and a small ε₂.", "From 2.47 eV to 2.93 eV, ε₁ is negative for one polarisation and positive for another, and that is the widest of several such stretches. But to count as hyperbolic it has to be larger in size than ε₂ in both, and no such range is 0.05 eV wide. Within that stretch it comes nearest at 2.72 eV, where ε is −2.5 + 13i across c and 2.2 + 12i along c.", "The remaining notes are on the crystal's structure and ground state.", "The crystal lies 29 meV per atom above another structure of this formula, one from the Materials Project in space group Pnma."]}, "run_times": {"this_property": ["r²SCAN single point with independent-particle optics (9 atoms, 432 k-points, 148 bands, k·p interpolation between the k-points): 88 s on 4 vCPUs (AMD EPYC)."]}}